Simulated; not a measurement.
{"formula": "Sr3Y2UN6", "space_group": "C2/m", "property": "spin–orbit splittings at the band edges", "method": {"name": "r²SCAN with spin–orbit coupling", "program": "dft", "known_error": "In our tests on 11 semiconductors with no atom heavier than tellurium, r²SCAN's split-off energies were typically 5% under the measured ones (in Carrier and Wei, arXiv:cond-mat/0403409), while its gaps are usually too narrow, and its spin splittings have had only one test against measurement (Sakano et al., arXiv:1205.3005)."}, "notes": ["The bands, and so the gap, were made self-consistent with spin–orbit coupling, with no atom moved.", "The crystal has an inversion, which with time reversal keeps every level twofold, so no band's spins are split.", "Coordinates of k are in the reciprocal axes of the conventional cell.", "The remaining notes are on the crystal's structure and ground state.", "In our tests against measurement, r²SCAN bound U₂N₃ too strongly, by 0.12 to 0.15 eV per atom, though it had UN's formation energy right.", "The gap in r²SCAN is typically 20 to 30% too narrow, by our tests.", "With spin–orbit coupling a gap in r²SCAN is usually too narrow, so it needn't be nearer the real one than the gap without."], "values": {"r²SCAN_gap_without_the_coupling_eV": 1.65, "r²SCAN_gap_with_the_coupling_eV": 1.42, "valence_top_at": "zone-boundary point k = (0, 1, 0)", "conduction_bottom_at": "near k = (0.67, 0, −0.29)", "valence_spin_splitting_meV": 0, "valence_spin_splitting_coefficient_α_eV_Å": 0, "conduction_spin_splitting_meV": 0, "conduction_spin_splitting_coefficient_α_eV_Å": 0}, "structure": {"cell": {"a": 6.121, "b": 10.597, "c": 6.323, "beta": 108.84}, "sites": [["Sr", "2a", 0, 0, 0], ["Sr", "4g", 0, 0.3318, 0], ["Y", "4h", 0, 0.1665, 0.5], ["U", "2d", 0, 0.5, 0.5], ["N", "4i", 0.2612, 0, 0.7046], ["N", "8j", 0.2224, 0.346, 0.7055]], "relaxed_in": "r²SCAN", "starting_structure": "a calculated one from the Alexandria database"}, "ground_state": {"method": "r²SCAN", "program": "dft", "energy_above_hull_meV_per_atom": 0, "magnetic_order": "none"}, "notes_on_the_results": {"notes": ["Without the coupling, neither edge is a threefold level that lies clear of the other bands, so no split-off energy is given."]}, "run_times": {"this_property": ["r²SCAN+SOC single point with band energies (12 atoms, 60 k-points, with a search for the band edges over many further k-points): 14 s on 16 vCPUs (AMD EPYC)."]}}